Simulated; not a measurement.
{"formula": "Pu2Rh3Si", "space_group": "R-3m", "property": "orbital make-up of the electronic states", "method": {"name": "r²SCAN, with Löwdin's projections of the states", "program": "our DFT code", "known_error": "In our tests on 61 crystals, our DFT code and VASP agreed within 0.05 eV on a centre and 1 point on a share nine times in ten, but another choice of orbitals often changes a share by 10 to 60% of itself, and typically moves a centre by 0.1 eV, or by 0.3 for an early metal's d and 0.7 for a metal's p."}, "notes": ["Our DFT code projects the states on free atoms' orbitals, made orthogonal by Löwdin's method, and our own script averages over energy, so counts and shares are approximate.", "A shell's centre is the mean energy of the middle 80% of its filled states, over all its element's atoms, and its marks are the means around their 10% and 90% points. Its count includes its share of the bonds, so a formally empty shell has one too.", "Energies are from the Fermi level, and states are counted down to −12 eV, or −17 for Pu 6d and Si 3p. A shell may have gaps between its marks, so its centre is a mean and needn't be a level. Weight in a distant band can pull a mark far out, and the centre too.", "In reality the 5f states of Pu are much changed by spin–orbit coupling and by correlation, which are left out, so their figures are only a rough guide.", "Densities of states are of both spins, and are converged to about 5%, except beside narrow peaks and in dips. Those at the Fermi level are averaged over about 0.1 eV, so beside a steep edge they take in its tail.", "The rest of the states lies in shells that aren't named, such as most elements' outer s, or in no orbital, as between the atoms. Most metals' empty p shells aren't projected on, so their neighbours' counts and shares take in part of that weight.", "The d shell of Pu is wide enough to take in part of the neighbours' states, so its weight in the filled states and at the Fermi level can be too high.", "The remaining notes are on the crystal's structure and ground state.", "A partly filled 5f shell has several states in r²SCAN, and a calculation can end in one that is up to 0.1 eV per atom above the lowest, with another gap and another ranking of the magnetic orders. In our tests, r²SCAN's volumes for metals with moments on plutonium ran from 6% too small to 10% too large.", "The ground state's moments on plutonium are the spins alone, without the orbital moments that spin–orbit coupling brings. The real moments on plutonium, and their order, may be quite different, and in many such metals they vanish.", "DFT can miss strong correlation in the 5f bands of plutonium, so the real states at the Fermi level may be quite different.", "r²SCAN can give a metal moments that are too large, or that the real one lacks, and can choose the wrong order."], "caution": "The crystal's structure or ground state is in some doubt; see the notes after the results.", "values": {"filled_shells": {"Pu 6d": {"electrons_per_atom": 2.4, "centre_eV": -3.06, "lower_mark_eV": -6.1, "upper_mark_eV": -0.7}, "Pu 5f": {"electrons_per_atom": 5.3, "centre_eV": -1.28, "lower_mark_eV": -2.6, "upper_mark_eV": -0.4}, "Rh 4d": {"electrons_per_atom": 8.2, "centre_eV": -2.88, "lower_mark_eV": -4.7, "upper_mark_eV": -1.2}, "Si 3p": {"electrons_per_atom": 2.6, "centre_eV": -3.86, "lower_mark_eV": -5.6, "upper_mark_eV": -1.0}}, "states_at_the_fermi_level_per_eV_per_atom": 0.75, "mean_states_per_eV_per_atom_in_ranges_from_the_fermi_level": {"−1.5 to 0 eV": 1.37, "−0.3 to 0 eV": 0.85, "0 to 0.3 eV": 0.96, "0 to 1.5 eV": 0.92}, "shares_at_the_fermi_level_percent": {"Pu 5f": 51, "Rh 4d": 21, "Pu 6d": 13, "Si 3p": 7, "the rest": 7}, "states_at_the_fermi_level_per_eV_per_atom_of_its_element": {"Pu 6d": 0.3, "Pu 5f": 1.16, "Rh 4d": 0.31, "Si 3p": 0.32}}, "structure": {"cell": {"a": 5.594, "c": 11.418}, "sites": [["Pu", "6c", 0, 0, 0.3785], ["Rh", "9d", 0.5, 0, 0.5], ["Si", "3a", 0, 0, 0]], "relaxed_in": "r²SCAN", "starting_structure": "a calculated one from the Alexandria database"}, "ground_state": {"method": "r²SCAN", "program": "our DFT code", "energy_above_hull_meV_per_atom": 0, "magnetic_order": "antiferromagnetic"}, "notes_on_the_results": {"notes": ["Within 1.5 eV of the Fermi level the density of states, per eV and atom and averaged over about 0.1 eV, is highest (2.06) at the lower end of that range. Within 1.5 eV of the Fermi level it is lowest (0.60) at +1.25 eV.", "The remaining notes are on the crystal's structure and ground state.", "In its magnetic order, a distortion strains the crystal by up to 0.8% and shifts atoms by up to 0.03 Å, which is averaged out in the structure that is given."]}, "run_times": {"this_property": ["Our DFT code, r²SCAN single point with density of states (12 atoms, 245 k-points, 1,512-point k-mesh for the density of states, spin-polarised): 3.8 min on 16 vCPUs (Intel Xeon)."]}}